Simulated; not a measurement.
{"formula": "La2Pd3Sn4Ge", "space_group": "P-4m2", "property": "relaxed structure and formation energy", "method": {"name": "r²SCAN", "program": "dft", "known_error": "On alloys and other crystals with few anions or none in our tests, it missed measured formation enthalpies by 0.05 eV per atom and volumes by 1.5% on average. Its competing phases and elements may have used any of our builds. Put on one zero, their energies agreed within 0.13 meV per atom in nine of ten, but about one magnetic run in fifty ended in another state."}, "notes": ["A learned potential took the relaxation's first steps, and DFT finished it. No distortion of lower symmetry was looked for, except any that an order of spins or orbitals brings, so the crystal may be unstable against one.", "The values with spin–orbit coupling rest on a further run, with no atom moved. All the others leave it out.", "The hull is built from a list of measured and predicted phases of these elements, in the same method. Most of those were relaxed by a learned potential and then loosely by DFT, which in a few left the potential's cell as it was.", "In our tests the cohesive energies of 22 transition metals missed by 0.4 eV per atom on average, and a compound carries its elements' errors in proportion.", "The states at the Fermi level are averaged over about 0.1 eV.", "A label such as Pd1 counts that element's sites, in the structure's order.", "Our list of phases has no other structure of this formula, so none was compared.", "r²SCAN puts grey tin, the reference for Sn, about 0.1 eV per atom too far below white tin, the metal (against the real difference in Mehl et al., arXiv:2010.07168). So a metal's formation energy can be about 0.1 eV too high for each Sn atom, as our fit to measured intermetallics also finds, with a wide scatter. That changes its energy above the hull only where elemental Sn is a competing phase."], "structure": {"cell": {"a": 4.669, "c": 10.643}, "sites": [["La", "2g", 0, 0.5, 0.2462], ["Pd", "1a", 0, 0, 0], ["Pd", "2g", 0, 0.5, 0.6248], ["Sn", "1c", 0.5, 0.5, 0.5], ["Sn", "1d", 0, 0, 0.5], ["Sn", "2g", 0, 0.5, 0.8675], ["Ge", "1b", 0.5, 0.5, 0]], "relaxed_in": "r²SCAN", "before_relaxation": {"source": "a calculated one from the Alexandria database", "space_group": "P-4m2", "cell": {"a": 4.693, "c": 10.726}, "sites": [["La", "2g", 0, 0.5, 0.246], ["Pd", "1a", 0, 0, 0], ["Pd", "2g", 0, 0.5, 0.6254], ["Sn", "1c", 0.5, 0.5, 0.5], ["Sn", "1d", 0, 0, 0.5], ["Sn", "2g", 0, 0.5, 0.867], ["Ge", "1b", 0.5, 0.5, 0]]}}, "values": {"formation_energy_eV_per_atom": -0.737, "energy_above_hull_meV_per_atom": 63, "cohesive_energy_eV_per_atom": 4.45, "band_gap_eV": 0.0, "states_at_fermi_level_per_eV_per_atom": 0.46, "unenhanced_sommerfeld_coefficient_mJ_per_K2_per_mol_of_atoms": 1.09, "density_g_per_cm3": 8.19, "volume_Å3_per_atom": 23.2, "magnetic_order": "none", "formation_energy_with_spin_orbit_eV_per_atom": -0.734, "band_gap_with_spin_orbit_eV": 0.0, "states_at_fermi_level_with_spin_orbit_per_eV_per_atom": 0.46, "dimensions_of_bonding": 3, "is_polar": false, "nearest_neighbours_Å": {"Pd–Sn": 2.58, "Sn–Ge": 2.73, "La–Pd": 3.51}, "neighbours": {"La": "6 Pd (2 at 3.51 and 4 at 3.58 Å), 2 Ge at 3.51 Å and 8 Sn (4 at 3.52 and 4 at 3.57 Å) [1 more Sn at 4.03 Å]", "Pd1": "4 Sn at 2.73 Å, 4 Ge at 3.30 Å and 4 La at 3.51 Å", "Pd2": "5 Sn (1 at 2.58 and 4 at 2.69 Å) and 4 La at 3.58 Å", "Sn1 and Sn2": "4 Pd at 2.69 Å, 4 Sn at 3.30 Å and 4 La at 3.57 Å", "Sn3": "3 Pd (1 at 2.58 and 2 at 2.73 Å), 2 Ge at 2.73 Å and 4 La at 3.52 Å [1 more La at 4.03 Å]", "Ge": "4 Sn at 2.73 Å, 4 Pd at 3.30 Å and 4 La at 3.51 Å"}, "lowest_mixture_of_other_formulas": [{"formula": "La2Pd3Sn5", "space_group": "Ibam", "share_of_atoms": 0.8, "formation_energy_eV_per_atom": -0.794, "structure_is_from": "Alexandria"}, {"formula": "La2Pd3Ge5", "space_group": "Ibam", "share_of_atoms": 0.2, "formation_energy_eV_per_atom": -0.821, "structure_is_by_analogy": true}], "energy_above_that_mixture_meV_per_atom": 63}, "notes_on_the_results": {"notes": ["The formation energy is relative to double hcp La, fcc Pd (ferromagnetic in r²SCAN, unlike the real metal; the moments lower that metal by about 10 meV per Pd atom), grey Sn and diamond Ge.", "No lower state came from starting with parallel or opposed spins."]}, "run_times": {"relaxation_and_ground_state": ["The learned potential PET-MAD, first guess at the structure, which DFT may not use (10 atoms): 22 s on 4 vCPUs (AMD EPYC).", "r²SCAN single point, 7 runs (10 atoms): from 15 s (144 k-points, spin-polarised, light settings) to 28 s (384 k-points) on 4 vCPUs (AMD EPYC), summing to 2.3 min.", "r²SCAN single point, 4 runs (20 atoms, 72 k-points, spin-polarised, light settings): 22 to 26 s each on 16 vCPUs (AMD EPYC), summing to 97 s.", "r²SCAN relaxation, 2 runs (10 atoms): 13 s (192 k-points, 5 steps) and 14 s (384 k-points, 4 steps) on 16 vCPUs (AMD EPYC).", "r²SCAN single point with band energies (10 atoms, 196 k-points, bands at 121 k-points): 17 s on 16 vCPUs (AMD EPYC).", "r²SCAN single point with density of states (10 atoms, 72 k-points, 576-point k-mesh for the density of states): 26 s on 4 vCPUs (AMD EPYC).", "r²SCAN+SOC single point with density of states (10 atoms, 72 k-points, 576-point k-mesh for the density of states): 33 s on 16 vCPUs (AMD EPYC).", "Together these used 59 vCPU-minutes."]}}